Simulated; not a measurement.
{"formula": "NiAs", "space_group": "P-6m2", "property": "optical response and colour of a metal", "method": {"name": "r²SCAN", "program": "dft", "known_error": "In our tests on 21 metals, its reflectance near 633 nm missed the measured one by 4 percentage points in the median, but by 19 to 28 in copper, TiN and AuAl₂, and in an earlier test by 38 in VN."}, "notes": ["The spectrum is that of independent particles, without local fields or spin–orbit coupling. The free electrons' damping isn't calculated, but taken as 0.1 eV. The transitions between bands are smeared by 0.1 eV, and their lifetimes, which would smooth peaks and dips, are left out.", "A reflectance is a flat surface's at normal incidence, and the colour is that of its mirror reflection in daylight. They and ε are means over polarisations. The film is free-standing and has that mean ε, and the sunlight is AM1.5G. The sphere is far smaller than the wavelength, and a value for a range is a mean over photon energy. The dip is the lowest clear local minimum from 390 to 750 nm, and its place is only rough.", "The lowest plasmon is taken as the first energy at which ε₁ rises through zero with an ε₂ under 2, or under 5 if that zero is sharp. The strongest peak of energy loss can lie far higher. Over 8 eV ε₁ often grazes zero, so the plasmon can be many eV wide, and another zero could have counted. Its energy hasn't been tested against measurement."], "caution": "The crystal's structure or ground state is in some doubt; see the notes after the results.", "values": {"unscreened_plasma_energy_of_free_electrons_eV": 5.34, "least_unscreened_plasma_energy_over_polarisations_eV": 5.12, "polarisation_of_plasmon_and_onset": "none, as they are those of the mean ε", "lowest_plasmon_eV": 20.06, "interband_onset_eV": null, "reflectance_percent": {"450 nm": 42, "550 nm": 57, "633 nm": 63, "650 nm": 64}, "permittivity_at_633_nm": {"ε1": -8.5, "ε2": 14}, "dip_in_reflectance": {"wavelength_nm": 400, "reflectance_percent": 31}, "interband_ε2": {"0.5 eV": 139, "0.75 eV": 68, "1 eV": 35, "1.25 eV": 25, "1.5 eV": 17, "2 eV": 13, "3 eV": 7.2, "5 eV": 11}, "plasmonic_quality_−ε1/ε2_at_633_nm": 0.62, "colour_CIELAB": {"L*": 80, "a*": -1, "b*": 15, "C*": 15}, "sunlight_absorbed_by_an_opaque_piece_percent": 34, "daylight_through_a_10_nm_film_percent": 35, "width_of_hyperbolic_range_eV": 0.0, "absorption_of_a_small_sphere_in_water_um2_per_um3": {"400 to 700 nm": 24, "700 to 1350 nm": 4.3}, "mean_interband_ε2_from_800_to_2500_nm": 51}, "structure": {"cell": {"a": 3.612, "c": 7.601}, "sites": [["Ni", "1a", 0, 0, 0], ["Ni", "2g", 0, 0, 0.3339], ["As", "1d", "1/3", "2/3", 0.5], ["As", "2i", "2/3", "1/3", 0.1733]], "relaxed_in": "r²SCAN", "starting_structure": "a calculated one from the Alexandria database"}, "ground_state": {"method": "r²SCAN", "program": "dft", "energy_above_hull_meV_per_atom": 81, "magnetic_order": "none"}, "notes_on_the_results": {"notes": ["The free electrons' plasma energy is 5.34 eV (5.4 across c and 5.1 along c). The mean ε₁ first rises through zero at 2.87 eV, but with an ε₂ of 7.7 that is too damped to count as a plasmon. The lowest zero that is sharp, or has little loss, is the plasmon at 20.06 eV.", "Up to 8 eV, the mean ε₂ of the transitions between bands has local peaks of 144 at 0.4 eV and 14 at 4.1 eV. It is already over 1 at 0.3 eV, the lowest energy that is looked at, so no onset is given. A clear window, in which it stays under 1 just above the plasmon, is looked for only where the plasmon lies under 5 eV.", "At 633 nm, depending on the polarisation, it reflects 62% across c and 65% along c, a contrast of 3 points.", "Between 0.5 and 5 eV, a small sphere of it in water absorbs with its most prominent peak at 2.83 eV, where its cross-section for each volume is 33 μm² per μm³ and ε is −0.80 + 8.0i for the polarisation that absorbs most. By 5 eV that cross-section has risen further, to 51. The sphere's plasmon needs ε₁ near −3.5 and a small ε₂.", "From 2.69 eV to 2.90 eV, ε₁ is negative for one polarisation and positive for another, and that is the widest of several such stretches. But to count as hyperbolic it has to be larger in size than ε₂ in both, and no such range is 0.05 eV wide. Within that stretch it comes nearest at 2.85 eV, where ε is −0.60 + 7.9i across c and 0.65 + 7.7i along c.", "The remaining notes are on the crystal's structure and ground state.", "Another structure of this formula, one from the Materials Project in space group P6_3/mmc, lies 74 meV per atom below the crystal."]}, "run_times": {"this_property": ["r²SCAN single point with independent-particle optics (6 atoms, 864 k-points, 94 bands, k·p interpolation between the k-points): 43 s on 4 vCPUs (AMD EPYC)."]}}